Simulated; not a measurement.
{"formula": "Pd2Se", "space_group": "C2/c", "property": "electric field gradients and quadrupole couplings", "method": {"name": "r²SCAN", "program": "dft", "known_error": "In our tests on 74 crystals, 83 quadrupole couplings of various elements lay typically 10% from the measured ones, and within 25% four times in five, though small ones can be far off."}, "notes": ["The gradients are for atoms at rest. Vzz is the tensor's principal value of largest size."], "caution": "Some of these results are doubtful; see the notes after them.", "values": {"sites": {"Pd": {"Vzz_1e21_V_per_m2": null}, "Se": {"Vzz_1e21_V_per_m2": -4.92, "asymmetry": 0.06, "Vzz_axis": "at 89° to its shortest bond (to Pd)"}}}, "structure": {"cell": {"a": 5.865, "b": 9.581, "c": 3.728, "beta": 108.93}, "sites": [["Pd", "8f", 0.1852, 0.11, 0.0913], ["Se", "4e", 0, 0.3345, 0.25]], "relaxed_in": "r²SCAN", "starting_structure": "a calculated one from the Alexandria database"}, "ground_state": {"method": "r²SCAN", "program": "dft", "energy_above_hull_meV_per_atom": 103, "magnetic_order": "none"}, "notes_on_the_results": {"notes": ["In 10²¹ V/m², Vzz comes out as +2.37 (asymmetry 0.94) at Pd. That isn't given as a value, since it's what is left of large parts that cancel, on which our codes have disagreed.", "By Löwdin's projections, Se's p orbital along the axis of Vzz holds 1.44 electrons, and the two across it 1.40 each on average. These counts move charge from anions to cations, so they compare only between sites with like neighbours, and to about 0.03 electron. In our tests an imbalance of under 0.2 electron followed the gradient poorly.", "Where the asymmetry is near 1, Vzz's sign and axis say little."]}, "run_times": {"this_property": ["r²SCAN single point with electric field gradients, 2 runs (6 atoms): 16 s (2,178 k-points) and 34 s (4,312 k-points) on 16 vCPUs (AMD EPYC).", "r²SCAN single point (6 atoms, 900 k-points): 42 s on 4 vCPUs (AMD EPYC).", "Together these used 16 vCPU-minutes."]}}